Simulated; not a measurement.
{"series": "On surfaces of AlF₃, AlCl(CH₃)₂ hands one CH₃ to a metal atom that has 1 already, and leaves with one of the surface's halogen atoms", "what_changes": "the face or the site", "about": "These values are gathered from the members' own records, and the series may have further members that aren't given here. A pair of members is compared in the methods that have both. The methods disagree on it if two put it in opposite orders, each by more than any stated margin, and it's otherwise too close to tell if one is within that margin. Signs are counted likewise. A percentage is null where the mean size is within the margin. Agreement between methods doesn't show that they're right.", "quantities": [{"quantity": "the adsorption energy, in eV", "methods_and_checks": ["A model of a step in thermal atomic layer etching. Materials and reagents are varied systematically, so this pair needn't be a known or workable etch. A star marks what is bound to the surface. Each gas is the one written molecule, though some would condense or form dimers, as those of Al and Ga do strongly. Plane-wave PAW DFT on slabs in the DFT code, with no zero-point terms. A learned potential proposed the structures, r²SCAN+rVV10 converged them, and any other method is a single point on those. This sort missed our check against the temperatures at which chlorosilanes begin to exchange Cl for F on fluoride powders, which tests only an order. Over 14 cases, the path's highest point over the free reagent in r²SCAN+rVV10 put 16 of 22 like pairs (73%) in the measured order, where the mark was 75% and chance gives 50%. No other reagent or sort of surface was tested. Si(CH₃)₄, which doesn't react, lay above SiCl₄ on 5 of the 5 fluorides that have both values, where the mark was 5 of 6. No single step's measured barrier was found. RPBE has no dispersion term, so can put a state that dispersion binds, as it does a large adsorbed molecule, far too high. The methods' agreement is therefore also counted without it. A search with twice the effort and another seed led DFT to a highest saddle or a product over 0.1 eV lower in 8 of 28 repeated cases (by up to 1.19 eV), and to another sort of outcome in 3. On bare oxides alone, it found a lower one in 4 of 7. "], "members": [{"member": "α-AlF₃(01-12) at its fivefold site", "note": "F* + AlCl(CH₃)₂ → CH₃* + AlFCl(CH₃). The gas is bound as an adduct, by its Al to the surface's F. Once the gas had left, the ligand moved to another atom. Its starting surface may be metastable. Its own record lists a doubt.", "r²SCAN+rVV10": -2.34, "HSE06-D3(BJ)": -2.26, "rev-vdW-DF2": -2.04, "RPBE": -1.17, "ωB97M-V": -2.29}, {"member": "α-AlF₃(01-12) at its sixfold site", "note": "F* + AlCl(CH₃)₂ → CH₃* + AlFCl(CH₃). The gas is bound as an adduct, by its Al to the surface's F. Its own record lists a doubt.", "r²SCAN+rVV10": -2.18, "HSE06-D3(BJ)": -2.1, "rev-vdW-DF2": -1.87, "RPBE": -0.89, "ωB97M-V": -2.14}, {"member": "α-AlF₃(01-12) with one added AlF₃ unit", "note": "F* + AlCl(CH₃)₂ → CH₃* + AlFCl(CH₃). The gas is bound as an adduct, by its Al to the surface's F. Its own record lists a doubt.", "r²SCAN+rVV10": -2.26, "HSE06-D3(BJ)": -2.17, "rev-vdW-DF2": -1.93, "RPBE": -0.98, "ωB97M-V": -2.19}], "agreement": {"margin": 0.03, "all methods but RPBE": {"on_each_member's_sign": {"agree": 3, "disagree": 0}, "on_each_pair's_order": {"agree": 3, "disagree": 0}}, "all methods": {"on_each_member's_sign": {"agree": 3, "disagree": 0}, "on_each_pair's_order": {"agree": 3, "disagree": 0}}, "HSE06-D3(BJ) against r²SCAN+rVV10": {"on_each_member's_sign": {"agree": 3, "disagree": 0}, "on_each_pair's_order": {"agree": 3, "disagree": 0}, "mean_difference": 0.0833, "mean_absolute_difference_as_percent_of_the_mean_size": 3.7, "mean_absolute_difference_in_changes_between_members_as_percent_of_their_mean_size": 6.2}, "rev-vdW-DF2 against r²SCAN+rVV10": {"on_each_member's_sign": {"agree": 3, "disagree": 0}, "on_each_pair's_order": {"agree": 3, "disagree": 0}, "mean_difference": 0.313, "mean_absolute_difference_as_percent_of_the_mean_size": 13.9, "mean_absolute_difference_in_changes_between_members_as_percent_of_their_mean_size": 18.8}, "ωB97M-V against r²SCAN+rVV10": {"on_each_member's_sign": {"agree": 3, "disagree": 0}, "on_each_pair's_order": {"agree": 3, "disagree": 0}, "mean_difference": 0.0533, "mean_absolute_difference_as_percent_of_the_mean_size": 2.4, "mean_absolute_difference_in_changes_between_members_as_percent_of_their_mean_size": 18.7}, "RPBE against r²SCAN+rVV10": {"on_each_member's_sign": {"agree": 3, "disagree": 0}, "on_each_pair's_order": {"agree": 3, "disagree": 0}, "mean_difference": 1.25, "mean_absolute_difference_as_percent_of_the_mean_size": 55.2, "mean_absolute_difference_in_changes_between_members_as_percent_of_their_mean_size": 75.0}}}, {"quantity": "the reaction energy, in eV", "methods_and_checks": ["A model of a step in thermal atomic layer etching. Materials and reagents are varied systematically, so this pair needn't be a known or workable etch. A star marks what is bound to the surface. Each gas is the one written molecule, though some would condense or form dimers, as those of Al and Ga do strongly. Plane-wave PAW DFT on slabs in the DFT code, with no zero-point terms. A learned potential proposed the structures, r²SCAN+rVV10 converged them, and any other method is a single point on those. This sort missed our check against the temperatures at which chlorosilanes begin to exchange Cl for F on fluoride powders, which tests only an order. Over 14 cases, the path's highest point over the free reagent in r²SCAN+rVV10 put 16 of 22 like pairs (73%) in the measured order, where the mark was 75% and chance gives 50%. No other reagent or sort of surface was tested. Si(CH₃)₄, which doesn't react, lay above SiCl₄ on 5 of the 5 fluorides that have both values, where the mark was 5 of 6. No single step's measured barrier was found. RPBE has no dispersion term, so can put a state that dispersion binds, as it does a large adsorbed molecule, far too high. The methods' agreement is therefore also counted without it. A search with twice the effort and another seed led DFT to a highest saddle or a product over 0.1 eV lower in 8 of 28 repeated cases (by up to 1.19 eV), and to another sort of outcome in 3. On bare oxides alone, it found a lower one in 4 of 7. "], "members": [{"member": "α-AlF₃(01-12) at its fivefold site", "note": "No reliable value was found."}, {"member": "α-AlF₃(01-12) at its sixfold site", "note": "F* + AlCl(CH₃)₂ → CH₃* + AlFCl(CH₃). The forms with several ligands are from one search alone. The surface after is in the lowest form that was found with the ligand on that atom, and not the path's own. With 2 CH₃, a form with a ligand on a neighbouring atom may lie lower. Its own record lists a doubt. ", "r²SCAN+rVV10": 1.18, "rev-vdW-DF2": 1.0, "RPBE": 0.96, "HSE06-D3(BJ)": 1.07, "ωB97M-V": 1.15}, {"member": "α-AlF₃(01-12) with one added AlF₃ unit", "note": "F* + AlCl(CH₃)₂ → CH₃* + AlFCl(CH₃). Its own record lists a doubt.", "r²SCAN+rVV10": 0.5, "HSE06-D3(BJ)": 0.38, "rev-vdW-DF2": 0.28, "RPBE": 0.1, "ωB97M-V": 0.42}], "agreement": {"margin": 0.03, "all methods but RPBE": {"on_each_member's_sign": {"agree": 2, "disagree": 0}, "on_each_pair's_order": {"agree": 1, "disagree": 0}}, "all methods": {"on_each_member's_sign": {"agree": 2, "disagree": 0}, "on_each_pair's_order": {"agree": 1, "disagree": 0}}, "rev-vdW-DF2 against r²SCAN+rVV10": {"on_each_member's_sign": {"agree": 2, "disagree": 0}, "on_each_pair's_order": {"agree": 1, "disagree": 0}, "mean_difference": -0.2, "mean_absolute_difference_as_percent_of_the_mean_size": 23.8, "mean_absolute_difference_in_changes_between_members_as_percent_of_their_mean_size": 5.9}, "HSE06-D3(BJ) against r²SCAN+rVV10": {"on_each_member's_sign": {"agree": 2, "disagree": 0}, "on_each_pair's_order": {"agree": 1, "disagree": 0}, "mean_difference": -0.115, "mean_absolute_difference_as_percent_of_the_mean_size": 13.7, "mean_absolute_difference_in_changes_between_members_as_percent_of_their_mean_size": 1.5}, "ωB97M-V against r²SCAN+rVV10": {"on_each_member's_sign": {"agree": 2, "disagree": 0}, "on_each_pair's_order": {"agree": 1, "disagree": 0}, "mean_difference": -0.055, "mean_absolute_difference_as_percent_of_the_mean_size": 6.5, "mean_absolute_difference_in_changes_between_members_as_percent_of_their_mean_size": 7.4}, "RPBE against r²SCAN+rVV10": {"on_each_member's_sign": {"agree": 2, "disagree": 0}, "on_each_pair's_order": {"agree": 1, "disagree": 0}, "mean_difference": -0.31, "mean_absolute_difference_as_percent_of_the_mean_size": 36.9, "mean_absolute_difference_in_changes_between_members_as_percent_of_their_mean_size": 26.5}}}]}